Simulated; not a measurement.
{"material": "amorphous Al₅₁Zr₂₉Hf₂₀ oxide", "family": "amorphous high-κ oxides", "design": {"base": "Al", "second": "Hf", "second_percent": 20, "third": "Zr", "third_percent": 29, "fourth": null, "fourth_percent": 0, "nitrogen": 0}, "nominal_atomic_percent": {"Al": 18.58, "Hf": 7.29, "O": 63.57, "Zr": 10.56}, "method": "One cell of this glass, which learned potentials quenched from the melt and DFT then relaxed. One cell's values scatter about the glass's. Springs kept the hot anions from pairing. So fast a quench leaves more disorder than a real glass has, and the composition may really crystallise or unmix. VASP then calculated the cells in r²SCAN+rVV10 at one k-point, without spin. A cell counts as relaxed if no force is over 0.15 eV/Å. A learned potential proposes how the ions follow a strain or a field, and directions in which it slides are pinned. That can leave one cell's modulus a fifth too high. The moduli are Voigt's averages, an upper bound. Neighbours are counted within 1.32 times the cation's usual distance to its three nearest anions, and their means are over the cations. The mean bond length averages each kind of bond's median. The formation energy is from the elements' crystals and molecules, whose runs had their own cutoff and k-meshes, with no correction. The electrons' responses are plain r²SCAN's. The spectrum is of independent electrons on a finer mesh, with the empty bands raised by HSE06's shift. Tauc's line is fitted where α is 30,000 to 200,000 per cm, and no gap is given where it ends well below the cells' lowest transitions. The index is at 633 nm, from ε∞ in a finite field, with that spectrum's dispersion.", "check_against_measurements": {"summary": "Against measurements on dense films and bulk glasses of oxides and oxynitrides, this method's mean error, and its root-mean-square error in a change, were: density 1% low and 5% (45 cases); Young's modulus 18% low and 21% (29 cases); index 1% high and 3% (34 cases); dielectric constant κ 3% low and 37% (76 cases); Tauc gap 13% low and 23% (31 cases, and 1 with no value). Over amorphous materials of all sorts, they were 1% high and 2% for 50 bond lengths, and 1% high and 13% for 53 coordination numbers. No formation energy or thermal conductivity was compared.", "properties": {"density": {"bar": "met", "least_change_taken_as_resolved": "12%"}, "Young's modulus": {"bar": "missed, with an error in a change of 21% (23% among films), against a bar of 11% and 64% for predicting no change", "least_change_taken_as_resolved": "26%"}, "refractive index": {"bar": "missed, with an error in a change of 4.1% among films, against a bar of 3.5% and 19% for predicting no change", "least_change_taken_as_resolved": "7%"}, "dielectric constant κ": {"bar": "missed, with an error in a change of 37% (45% among films), against a bar of 15% and 90% for predicting no change", "least_change_taken_as_resolved": "57%"}, "Tauc gap": {"bar": "missed, with an error in a change of 23%, against a bar of 9% and 39% for predicting no change", "least_change_taken_as_resolved": "26%"}, "mean bond length": {"bar": "missed, with an error in a change of 2.7% among films, against a bar of 2% and 22% for predicting no change", "least_change_taken_as_resolved": "4%"}, "mean coordination number": {"bar": "missed, with an error in a change of 13% (15% among films), against a bar of 10% and 69% for predicting no change", "least_change_taken_as_resolved": "17%"}}}, "atoms_in_the_cell": {"Al": 18, "Hf": 7, "O": 61, "Zr": 10}, "density_g_per_cm3": 5.433, "youngs_modulus_gpa": 168.111, "mean_coordination": 5.514, "mean_bond_length_angstrom": 1.983, "formation_energy_ev_per_atom": -3.477, "static_dielectric_constant": 15.554, "refractive_index": 1.942, "tauc_gap_ev": 5.372, "bulk_modulus_gpa": 145.667, "shear_modulus_gpa": 64.28, "electronic_dielectric_constant": 3.678, "hse06_gap_between_levels_at_gamma_ev": 5.64, "failures": [], "structure_from_the_learned_potential": {"cubic_cell_side_angstrom": 10.366, "positions_angstrom": {"Al": [[9.927, 8.461, 4.917], [1.992, 1.365, 1.794], [10.093, 10.159, 7.38], [7.615, 3.552, 5.909], [3.669, 6.603, 10.205], [5.529, 8.798, 1.527], [2.765, 4.153, 7.254], [9.289, 5.136, 10.086], [1.373, 8.598, 0.848], [10.113, 6.938, 2.171], [2.991, 1.461, 4.501], [2.407, 9.011, 6.35], [2.198, 7.077, 3.765], [2.281, 1.365, 7.181], [0.432, 3.917, 2.444], [3.069, 4.199, 4.572], [8.888, 1.379, 10.063], [4.56, 5.832, 2.287]], "Hf": [[0.913, 6.846, 8.359], [8.627, 8.749, 9.763], [4.481, 6.614, 7.159], [7.644, 3.987, 2.441], [0.025, 3.282, 8.01], [4.888, 9.116, 4.881], [7.863, 6.777, 7.388]], "O": [[7.728, 4.512, 0.424], [0.586, 5.06, 9.364], [2.246, 7.688, 9.941], [3.249, 5.283, 8.676], [10.347, 8.696, 8.517], [0.631, 9.234, 6.088], [2.397, 10.167, 8.128], [4.479, 7.356, 1.412], [1.108, 4.661, 6.862], [4.204, 0.308, 3.661], [8.803, 0.291, 8.653], [6.2, 5.494, 2.804], [6.122, 8.449, 3.328], [4.005, 2.849, 3.853], [3.387, 5.746, 3.592], [2.897, 0.321, 5.839], [4.353, 8.773, 6.863], [6.153, 2.715, 1.898], [0.497, 6.975, 4.4], [2.651, 2.752, 5.941], [7.129, 8.537, 0.758], [10.042, 8.033, 0.746], [6.039, 0.298, 5.538], [3.771, 5.001, 6.072], [8.958, 0.081, 0.841], [6.901, 3.217, 4.361], [1.477, 1.431, 3.544], [8.751, 5.256, 3.694], [9.861, 6.518, 6.935], [4.926, 3.163, 9.631], [8.651, 7.639, 2.916], [10.07, 2.571, 9.821], [1.588, 10.257, 1.054], [0.51, 1.412, 7.221], [5.424, 0.474, 8.635], [9.423, 2.846, 2.822], [8.695, 6.707, 9.31], [6.207, 0.199, 1.953], [1.525, 7.448, 2.209], [3.715, 5.126, 0.887], [9.865, 9.761, 3.691], [2.994, 8.306, 4.693], [8.349, 7.888, 5.508], [3.54, 1.837, 0.926], [7.357, 8.67, 7.994], [1.226, 4.379, 4.013], [2.333, 2.791, 8.411], [4.492, 9.761, 0.423], [6.184, 5.585, 7.97], [10.053, 5.284, 1.487], [2.39, 7.339, 7.141], [5.745, 7.152, 5.603], [1.536, 3.089, 1.38], [7.891, 0.921, 3.631], [9.394, 3.195, 5.829], [7.264, 1.991, 9.914], [8.813, 0.366, 6.119], [4.703, 7.443, 9.049], [6.922, 2.586, 7.22], [7.789, 5.323, 5.892], [8.675, 4.312, 8.356]], "Zr": [[5.444, 1.315, 0.316], [10.071, 5.199, 5.346], [7.254, 6.716, 4.191], [5.841, 1.612, 3.574], [9.697, 1.325, 4.403], [6.733, 3.828, 8.996], [4.032, 9.368, 8.888], [2.966, 3.536, 10.268], [8.114, 9.618, 2.439], [7.054, 0.408, 7.271]]}}, "structure_relaxed_by_dft": {"cubic_cell_side_angstrom": 10.346, "positions_angstrom": {"Al": [[9.907, 8.446, 4.907], [1.983, 1.365, 1.787], [10.079, 10.135, 7.369], [7.599, 3.547, 5.893], [3.665, 6.587, 10.193], [5.519, 8.778, 1.527], [2.765, 4.143, 7.237], [9.273, 5.114, 10.062], [1.364, 8.585, 0.841], [10.086, 6.923, 2.162], [2.994, 1.459, 4.49], [2.4, 8.999, 6.349], [2.194, 7.07, 3.758], [2.286, 1.361, 7.164], [0.427, 3.912, 2.443], [3.055, 4.189, 4.56], [8.871, 1.376, 10.044], [4.55, 5.814, 2.286]], "Hf": [[0.921, 6.814, 8.342], [8.608, 8.732, 9.741], [4.476, 6.599, 7.146], [7.627, 3.976, 2.432], [0.024, 3.278, 7.982], [4.876, 9.1, 4.88], [7.849, 6.759, 7.378]], "O": [[7.719, 4.492, 0.418], [0.595, 5.034, 9.35], [2.24, 7.668, 9.922], [3.236, 5.276, 8.659], [10.331, 8.674, 8.496], [0.631, 9.219, 6.072], [2.377, 10.139, 8.103], [4.469, 7.338, 1.412], [1.112, 4.667, 6.85], [4.194, 0.303, 3.649], [8.792, 0.292, 8.633], [6.189, 5.48, 2.796], [6.099, 8.422, 3.322], [3.999, 2.848, 3.838], [3.372, 5.735, 3.584], [2.908, 0.32, 5.825], [4.346, 8.759, 6.857], [6.147, 2.702, 1.889], [0.505, 6.963, 4.404], [2.653, 2.751, 5.924], [7.118, 8.511, 0.759], [10.019, 8.013, 0.738], [6.03, 0.299, 5.523], [3.76, 5.0, 6.053], [8.945, 0.077, 0.835], [6.887, 3.221, 4.347], [1.472, 1.429, 3.54], [8.742, 5.256, 3.677], [9.844, 6.508, 6.922], [4.902, 3.153, 9.603], [8.645, 7.634, 2.923], [10.047, 2.573, 9.797], [1.56, 10.247, 1.04], [0.512, 1.41, 7.186], [5.399, 0.473, 8.618], [9.402, 2.842, 2.819], [8.691, 6.689, 9.294], [6.198, 0.193, 1.952], [1.518, 7.44, 2.204], [3.712, 5.109, 0.886], [9.853, 9.746, 3.688], [2.991, 8.289, 4.694], [8.339, 7.865, 5.5], [3.524, 1.834, 0.925], [7.338, 8.655, 7.976], [1.22, 4.368, 4.008], [2.321, 2.783, 8.386], [4.478, 9.74, 0.43], [6.171, 5.574, 7.957], [10.038, 5.27, 1.476], [2.391, 7.329, 7.127], [5.743, 7.141, 5.604], [1.528, 3.085, 1.38], [7.88, 0.923, 3.631], [9.375, 3.184, 5.823], [7.248, 1.977, 9.886], [8.79, 0.356, 6.111], [4.694, 7.424, 9.038], [6.905, 2.587, 7.205], [7.776, 5.312, 5.876], [8.658, 4.316, 8.334]], "Zr": [[5.424, 1.312, 0.319], [10.044, 5.203, 5.335], [7.234, 6.706, 4.178], [5.835, 1.603, 3.574], [9.692, 1.326, 4.405], [6.712, 3.817, 8.979], [4.015, 9.342, 8.876], [2.94, 3.536, 10.242], [8.102, 9.604, 2.435], [7.035, 0.405, 7.263]]}}, "run_times": ["melt and quench on the learned potential PET-MAD-S 1.6 (with VASP's single points, to correct its pressure), 6 runs (96 to 99 atoms): 3,174 to 14,586 s each on 4 vCPUs (AMD EPYC, Intel Xeon).", "r²SCAN+rVV10 relaxation in VASP, 6 runs (96 to 99 atoms): 242 to 354 s each on 16 vCPUs (AMD EPYC).", "r²SCAN response to a field in VASP, 4 runs (96 to 99 atoms): 1,216 to 1,468 s each on 16 vCPUs (AMD EPYC).", "r²SCAN+rVV10 force constants in VASP, 4 runs (96 to 99 atoms): 488 to 657 s each on 16 vCPUs (AMD EPYC).", "r²SCAN+rVV10 elastic constants in VASP, 6 runs (96 to 99 atoms): 667 to 2,979 s each on 16 vCPUs (AMD EPYC, Intel Xeon).", "HSE06 levels in VASP, 4 runs (96 to 99 atoms): 133 to 236 s each on 16 vCPUs (AMD EPYC, Intel Xeon).", "r²SCAN optical spectrum in VASP, 4 runs (96 to 99 atoms): 586 to 1,204 s each on 16 vCPUs (AMD EPYC, Intel Xeon)."]}